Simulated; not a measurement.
{"formula": "Co2NiRh3", "space_group": "Cmmm", "property": "plasma frequency and Fermi velocity", "method": {"name": "r²SCAN", "program": "The DFT code and BoltzTraP2 26.3.1", "known_error": "In our tests on 28 metals, its plasma frequencies missed the measured ones by 13% in the median and were mostly too high, most of all in the magnets Fe and FeSn, at 1.7 and 2.6 times the measured."}, "notes": ["The sums over the Fermi surface are at 300 K, without spin–orbit coupling. The plasma frequency is Drude's, unscreened. All electrons are taken to have one mean free path λ, which isn't calculated. Correlations that make electrons heavier are left out.", "These are the figures of the magnetic order that is given, and can change much with that order.", "The remaining notes are on the crystal's structure and ground state.", "r²SCAN puts the magnetic metals Cr, Fe and Co too low in energy beside many of their compounds, so one that has been made can seem unstable, most of all where that element is among its competing phases.", "r²SCAN can give a metal moments that are too large, or that the real one lacks, and can choose the wrong order."], "caution": "Some of these results are doubtful; see the notes after them.", "values": {"plasma_frequency_eV": 6.24, "rms_fermi_velocity_1e5_m_per_s": 4.48, "resistivity_times_mean_free_path_1e-16_ohm_m2": 7.04, "lowest_plasma_frequency_eV": 5.87, "highest_plasma_frequency_eV": 6.54, "resistivity_times_mean_free_path_along_best_axis_1e-16_ohm_m2": 5.98, "resistivity_times_mean_free_path_along_worst_axis_1e-16_ohm_m2": 8.28, "spin_polarisation_of_current_percent": 33}, "structure": {"cell": {"a": 3.774, "b": 11.286, "c": 7.103}, "sites": [["Co", "2a", 0, 0, 0], ["Co", "2d", 0, 0, 0.5], ["Co", "4i", 0, 0.334, 0], ["Ni", "4j", 0, 0.3324, 0.5], ["Rh", "4l", 0, 0.5, 0.2509], ["Rh", "8n", 0, 0.1667, 0.2504]], "relaxed_in": "r²SCAN", "starting_structure": "a calculated one from the Alexandria database"}, "ground_state": {"method": "r²SCAN", "program": "dft", "energy_above_hull_meV_per_atom": 42, "magnetic_order": "ferromagnetic"}, "notes_on_the_results": {"notes": ["The plasma frequency is 6.54 eV along a, 6.28 along b and 5.87 along c, with a root mean square of 6.24.", "The resistivity times λ is 5.98 × 10⁻¹⁶ Ω m² along a, 7.23 along b and 8.28 along c, with a harmonic mean of 7.04.", "The mean plasma frequency is 5.08 eV for the majority spin and 3.62 eV for the minority spin, which add in squares. In these sums the two spins have 0.21 and 0.72 states per eV and atom, with root-mean-square velocities of 7.68 and 2.96 × 10⁵ m/s. With one relaxation time, the current's spin polarisation is 33%, in favour of the majority spin.", "A check of the slopes at some points suggests that the interpolation makes the plasma frequency about 6% too low.", "The remaining notes are on the crystal's structure and ground state.", "The ground state leaves out spin–orbit coupling, which is strong on Rh, and can change or remove the moments, and with them the order and any gap."]}, "run_times": {"this_property": ["r²SCAN single point with band energies, 63 runs (12 atoms, 600 k-points, spin-polarised): from 20 s (bands at 313 k-points) to 1.7 min (bands at 320 k-points) on 16 vCPUs, summing to 54 min.", "BoltzTraP2, band interpolation and Boltzmann transport, 4 runs (12 atoms, 27 bands): from 21 s (99 irreducible k-points) to 36 s (1,567 irreducible k-points) on 4 vCPUs (AMD EPYC), summing to 1.8 min.", "BoltzTraP2, band interpolation and Boltzmann transport, 2 runs (12 atoms, 27 bands): 76 s (4,113 irreducible k-points) and 8.6 min (11,340 irreducible k-points) on 32 vCPUs (AMD EPYC).", "Together these used 20 vCPU-hours."]}}